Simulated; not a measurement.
{"formula": "GdNiGeSi", "space_group": "Cmcm", "property": "Mössbauer parameters", "of": {"nucleus": "155Gd"}, "method": {"name": "r²SCAN", "program": "dft", "known_error": "In our tests its isomer shifts missed 17 measured ones by 0.02 mm/s on average, of a range of 0.7."}, "notes": ["The parameters are for atoms at rest. Velocities are for the γ ray of 86.5 keV. The coupling is eQVzz, for the ground level's tabulated quadrupole moment Q of +1270 mb (Stone, IAEA, INDC(NDS)-0833, 2021).", "The isomer shift is against a source in SmPd₃, from the density at the nucleus by a straight line that is fitted to the measured shifts of 17 sites. Thirteen of those sites are in closely related silicides, and none is in an oxide. In our tests on three metals, Vzz was 0.4 to 1.6 times the measured one.", "Spin–orbit coupling is left out, which can move the gradients at and beside Gd. In our tests it moved some heavy elements' by next to nothing, and Bi's in Bi₂Se₃ by over half.", "The gradients are those of the magnetic state, whose order, uneven filling of the orbitals or slight distortion can give a site a gradient or an asymmetry that the structure's symmetry forbids.", "The remaining notes are on the crystal's structure and ground state.", "r²SCAN can choose the wrong magnetic order in a metal."], "structure": {"cell": {"a": 4.053, "b": 16.638, "c": 4.038}, "sites": [["Gd", "4c", 0, 0.11, 0.25], ["Ni", "4c", 0, 0.3168, 0.25], ["Ge", "4c", 0, 0.4565, 0.25], ["Si", "4c", 0, 0.7497, 0.25]], "relaxed_in": "r²SCAN", "starting_structure": "a calculated one from the Open Quantum Materials Database"}, "values": {"sites": {"Gd": {"isomer_shift_mm_per_s": 0.61, "quadrupole_coupling_mm_per_s": 2.72, "Vzz_1e21_V_per_m2": 6.17, "asymmetry": 0.66, "Vzz_axis": "along b"}}}, "ground_state": {"method": "r²SCAN", "program": "dft", "energy_above_hull_meV_per_atom": 0, "magnetic_order": "antiferromagnetic"}, "notes_on_the_results": {"notes": ["No hyperfine field is given, since in our tests at Eu and Gd its contact part was 3 to 8 times the whole measured field."]}, "run_times": {"this_property": ["r²SCAN single point with electric field gradients, 2 runs (16 atoms, spin-polarised): 39 s (324 k-points) and 3.4 min (720 k-points) on 16 vCPUs."]}}